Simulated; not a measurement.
{"formula": "Y3BiS6", "space_group": "P2_1/m", "property": "effective masses", "method": {"name": "r²SCAN without spin–orbit coupling or phonons, as the bare bands' conductivity masses, averaged over each edge's carriers at 300 K", "program": "The DFT code and BoltzTraP2 26.3.1", "known_error": "Without spin–orbit coupling, masses in compounds of Tl, Pb, Bi, Po or At can be far off, and in our tests on two lead chalcogenides were about four times the measured ones or more."}, "notes": ["A carrier's mass is the harmonic mean over directions.", "The distance to the next band is the least at one k-point, among the states within 0.1 eV of the edge.", "Spin–orbit coupling on its heavy atoms can change the masses markedly.", "Values are capped at 50 mₑ. A heavier mass is only rough, and the interpolation's noise can make it far too light.", "Coordinates of k are in the reciprocal axes of the conventional cell.", "The remaining notes are on the crystal's structure and ground state.", "Without spin–orbit coupling, the gap in r²SCAN of a compound of Pb, Bi or Po can be far wider than the real one, as it is in PbTe and Bi₂Te₃.", "With spin–orbit coupling a gap in r²SCAN is usually too narrow, so it needn't be nearer the real one than the gap without."], "structure": {"cell": {"a": 11.159, "b": 4.013, "c": 11.349, "beta": 108.99}, "sites": [["Y", "2e", 0.0684, 0.25, 0.1665], ["Y", "2e", 0.3387, 0.25, 0.9179], ["Y", "2e", 0.8288, 0.25, 0.5026], ["Bi", "2e", 0.472, 0.25, 0.3146], ["S", "2e", 0.0188, 0.25, 0.3855], ["S", "2e", 0.1027, 0.25, 0.9366], ["S", "2e", 0.3868, 0.25, 0.5341], ["S", "2e", 0.581, 0.25, 0.9098], ["S", "2e", 0.6949, 0.25, 0.2535], ["S", "2e", 0.7668, 0.25, 0.7218]], "relaxed_in": "r²SCAN", "starting_structure": "a calculated one from the Alexandria database"}, "values": {"electron_mass_mₑ": 1.2, "electron_masses_by_direction_mₑ": {"along b": 0.48, "along c": 2.2, "normal to the bc plane": "over 50"}, "electron_density_of_states_mass_mₑ": 2.3, "effective_density_of_conduction_states_at_300_K_per_cm3": 8.7e+19, "conduction_bottom_at": "near k = (0.27, 0, −0.05)", "distance_to_the_next_conduction_band_eV": 0.13, "hole_mass_mₑ": 1.7, "hole_masses_by_direction_mₑ": {"at 9° from c": 1.1, "along b": 1.7, "at 9° from the normal to the bc plane": 3.5}, "hole_density_of_states_mass_mₑ": 2.1, "effective_density_of_valence_states_at_300_K_per_cm3": 7.5e+19, "valence_top_at": "near k = (0.27, 0, −0.05)", "distance_to_the_next_valence_band_eV": 0.05}, "ground_state": {"method": "r²SCAN", "program": "dft", "energy_above_hull_meV_per_atom": 24, "magnetic_order": "none"}, "notes_on_the_results": {"notes": ["Electrons, whose edge lies at a point near k = (0.27, 0, −0.05): 0.48 mₑ along b, 2.17 along c and 68 normal to the bc plane, with a harmonic mean of 1.17. Their density-of-states mass, with all bands and valleys, is 2.29 mₑ. At the edge's own wavevector, the next band lies 0.37 eV higher. Among the states within 0.1 eV of the edge, that vertical distance falls to about 0.13 eV."]}, "run_times": {"this_property": ["r²SCAN single point with band energies, 5 runs (20 atoms, 20 k-points): from 10 s (bands at 39 k-points) to 50 s (bands at 320 k-points) on 16 vCPUs (AMD EPYC), summing to 2.7 min.", "r²SCAN single point with band energies (20 atoms, 20 k-points, bands at 2 k-points): 17 s on 4 vCPUs (AMD EPYC).", "BoltzTraP2, band interpolation and Boltzmann transport (20 atoms, 9 bands, 403 irreducible k-points): 4 s on 4 vCPUs (Intel Xeon).", "Together these used 45 vCPU-minutes."]}}